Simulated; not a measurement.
{"formula": "LaBi2O4F", "space_group": "P4/mmm", "property": "relaxed structure and formation energy", "method": {"name": "r²SCAN", "program": "dft", "known_error": "On oxides and halides in our tests, it missed measured formation enthalpies by 0.07 eV per atom and volumes by 1% on average. Its competing phases and elements may have used any of our builds. Put on one zero, their energies agreed within 0.13 meV per atom in nine of ten, but about one magnetic run in fifty ended in another state."}, "notes": ["A learned potential took the relaxation's first steps, and DFT finished it. No distortion of lower symmetry was looked for, except any that an order of spins or orbitals brings, so the crystal may be unstable against one.", "The values with spin–orbit coupling rest on a further run, with no atom moved. All the others leave it out. In our tests on four compounds of Pb, formation energies lay 0.12 eV per atom below measured enthalpies on average without the coupling, and 0.03 below with it.", "The hull is built from a list of measured and predicted phases of these elements, in the same method. Most of those were relaxed by a learned potential and then loosely by DFT, which in a few left the potential's cell as it was.", "Without spin–orbit coupling, which lowers free atoms of Tl, Pb, Bi and Po, the cohesive energy is too high.", "Our list of phases has no other structure of this formula, so none was compared.", "The gap in r²SCAN is typically 20 to 30% too narrow, by our tests.", "With spin–orbit coupling a gap in r²SCAN is usually too narrow, so it needn't be nearer the real one than the gap without."], "caution": "Some of these results are doubtful; see the notes after them.", "values": {"formation_energy_eV_per_atom": -2.273, "energy_above_hull_meV_per_atom": 89, "cohesive_energy_eV_per_atom": 4.86, "band_gap_eV": 1.49, "gap_is_direct": false, "least_direct_gap_eV": 1.8, "density_g_per_cm3": 7.99, "volume_Å3_per_atom": 16.62, "magnetic_order": "none", "formation_energy_with_spin_orbit_eV_per_atom": -2.163, "band_gap_with_spin_orbit_eV": 1.38, "least_direct_gap_with_spin_orbit_eV": 1.67, "dimensions_of_bonding": 3, "is_polar": false, "nearest_neighbours_Å": {"Bi–O": 2.23, "La–O": 2.48, "Bi–F": 3.27}, "neighbours": {"La": "8 O at 2.48 Å [LaO₈ cube]", "Bi": "4 O at 2.23 Å and 4 F at 3.27 Å", "O": "2 Bi at 2.23 Å (122° apart) and 2 La at 2.48 Å", "F": "8 Bi at 3.27 Å"}, "shortest_distances_of_other_pairs_Å": {"Bi–Bi": 3.52, "La–Bi": 3.8, "La–La": 3.89}, "lowest_mixture_of_other_formulas": [{"formula": "Bi2O3", "space_group": "P2_1/c", "share_of_atoms": 0.625, "formation_energy_eV_per_atom": -1.284, "structure_is_from": "the Materials Project"}, {"formula": "LaOF", "space_group": "P4/nmm", "share_of_atoms": 0.375, "formation_energy_eV_per_atom": -4.158, "structure_is_from": "the Materials Project"}], "energy_above_that_mixture_meV_per_atom": 89}, "structure": {"cell": {"a": 3.895, "c": 8.767}, "sites": [["La", "1a", 0, 0, 0], ["Bi", "2h", 0.5, 0.5, 0.2995], ["O", "4i", 0, 0.5, 0.1755], ["F", "1b", 0, 0, 0.5]], "relaxed_in": "r²SCAN", "before_relaxation": {"source": "a calculated one from the Open Quantum Materials Database", "space_group": "P4/mmm", "cell": {"a": 3.892, "c": 8.705}, "sites": [["La", "1a", 0, 0, 0], ["Bi", "2h", 0.5, 0.5, 0.3018], ["O", "4i", 0, 0.5, 0.1754], ["F", "1b", 0, 0, 0.5]]}}, "notes_on_the_results": {"notes": ["In a separate calculation of its elastic constants at 0 K, a strain lowered the structure's energy, so it came out mechanically unstable. These values are for it undistorted.", "Through its 8 O, La shares edges with 4 La and 8 Bi. Through its 4 O and 4 F, Bi shares faces with 5 Bi, edges with 4 La and 4 Bi, and corners with 8 Bi.", "The formation energy is relative to double hcp La, rhombohedral Bi, O₂ molecules and F₂ molecules.", "No moments survive from a start with parallel spins.", "The band gap is indirect, from a point near k = (0.33, 0, 0) to Γ. The least direct gap lies at Γ. Here k is in the reciprocal axes of the conventional cell."]}, "run_times": {"relaxation_and_ground_state": ["The learned potential PET-MAD, first guess at the structure, which DFT may not use (8 atoms): 15 s on 4 vCPUs (AMD EPYC).", "r²SCAN single point, 2 runs (8 atoms): 6 s (75 k-points) and 8 s (64 k-points, spin-polarised) on 4 vCPUs (AMD EPYC).", "r²SCAN relaxation, 2 runs (8 atoms): 11 s (294 k-points, 2 steps) and 14 s (64 k-points, 7 steps) on 4 vCPUs (AMD EPYC).", "r²SCAN single point with band energies, 3 runs (8 atoms, 64 k-points): from 6 s (bands at 10 k-points) to 10 s (bands at 64 k-points) on 4 vCPUs (AMD EPYC), summing to 23 s.", "r²SCAN+SOC single point with band energies (8 atoms, 75 k-points, bands at 13 k-points): 13 s on 4 vCPUs (AMD EPYC).", "r²SCAN+SOC single point with band energies (8 atoms, 75 k-points, with a search for the band edges over many further k-points): 7 s on 16 vCPUs (AMD EPYC).", "Together these used 7.9 vCPU-minutes."]}}